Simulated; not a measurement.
{"formula": "Sr5V3O12Cl", "space_group": "P6_3/m", "property": "band gap", "method": {"name": "HSE06, without phonons or spin–orbit coupling, but for the values that name the coupling", "program": "dft"}, "notes": ["HSE06's band edges were sought on its k-mesh, at points where the ground state's bands lie at or near their edges, and where its own levels pointed to a narrower gap. So a place that symmetry doesn't fix is usually taken from those bands, and is only rough.", "Coordinates of k are in the reciprocal axes of the conventional cell."], "structure": {"cell": {"a": 10.236, "c": 7.278}, "sites": [["Sr", "4f", "1/3", "2/3", -0.0024], ["Sr", "6h", 0.2516, -0.0007, 0.25], ["V", "6h", 0.0337, 0.6267, 0.25], ["O", "6h", 0.1298, 0.5287, 0.25], ["O", "6h", 0.4884, 0.3301, 0.25], ["O", "12i", 0.0956, 0.7424, 0.0637], ["Cl", "2b", 0, 0, 0]], "relaxed_in": "r²SCAN", "starting_structure": "a measured one from the Crystallography Open Database"}, "values": {"band_gap_eV": 5.59, "gap_type": "indirect", "valence_top_at": "M", "conduction_bottom_at": "near k = (0, 0, 0.33)", "least_direct_gap_eV": 5.64, "least_direct_gap_at": "near k = (0.5, 0, 0.33)", "band_gap_with_spin_orbit_eV": 5.58}, "ground_state": {"method": "r²SCAN", "program": "dft", "energy_above_hull_meV_per_atom": 0, "band_gap_eV": 4.37, "magnetic_order": "none"}, "notes_on_the_results": {"notes": ["The gap with spin–orbit coupling is HSE06's, less the 0.01 eV that the coupling takes from the gap in r²SCAN on this structure."], "on_the_method": {"known_error": "In our tests on 35 oxides of early transition metals to which it gave over 4 eV, HSE06's gap was always wider than the measured one, mostly an edge of absorption, by 1.0 eV on average."}}, "run_times": {"this_property": ["HSE06 single point with band energies (42 atoms, 12 k-points, bands at 5 k-points): 59 s on 16 vCPUs (AMD EPYC).", "r²SCAN+SOC single point with band energies (42 atoms, 36 k-points, with a search for the band edges over many further k-points): 50 s on 16 vCPUs (AMD EPYC).", "Together these used 29 vCPU-minutes.", "Of these, the runs added for a study of the band edges with spin–orbit coupling (methods run: r²SCAN+SOC) used 13 vCPU-minutes.", "A calculation may also rest on runs that weren't added for it."]}}